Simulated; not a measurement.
{"formula": "PtTeCl2", "space_group": "P2_1/m", "property": "band gap", "method": {"name": "HSE06, without phonons or spin–orbit coupling, but for the values that name the coupling", "program": "dft", "known_error": "We have no test on such crystals, and in our tests on nine compounds of Pd, Pt or Ir without moments, none an oxide, fluoride or chloride, HSE06 missed the measured gap by 0.3 eV on average, either way."}, "notes": ["HSE06's band edges were sought on its k-mesh, at points where the ground state's bands lie at or near their edges, and where its own levels pointed to a narrower gap. So a place that symmetry doesn't fix is usually taken from those bands, and is only rough.", "The change that spin–orbit coupling makes to the gap is from HSE06 made self-consistent with it.", "Coordinates of k are in the reciprocal axes of the conventional cell."], "values": {"band_gap_eV": 2.12, "gap_type": "indirect", "valence_top_at": "zone-boundary point k = (0.5, 0, 0)", "conduction_bottom_at": "near k = (0.03, 0.28, −0.5)", "least_direct_gap_eV": 2.33, "least_direct_gap_at": "zone-boundary point k = (0.5, 0, 0)", "band_gap_with_spin_orbit_eV": 2.12, "least_direct_gap_with_spin_orbit_eV": 2.3}, "structure": {"cell": {"a": 7.849, "b": 3.712, "c": 7.481, "beta": 111.94}, "sites": [["Pt", "2e", 0.1627, 0.25, 0.2108], ["Te", "2e", 0.7822, 0.25, 0.9941], ["Cl", "2e", 0.4541, 0.25, 0.7703], ["Cl", "2e", 0.8762, 0.25, 0.5943]], "relaxed_in": "r²SCAN+rVV10", "starting_structure": "a calculated one from the Alexandria database"}, "ground_state": {"method": "r²SCAN+rVV10", "program": "dft", "energy_above_hull_meV_per_atom": 7, "band_gap_eV": 1.6, "band_gap_with_spin_orbit_eV": 1.58, "magnetic_order": "none"}, "run_times": {"this_property": ["HSE06 single point with band energies, 2 runs (8 atoms): 10 s (30 k-points, bands at 2 k-points) and 14 s (48 k-points, bands at 9 k-points) on 16 vCPUs.", "HSE06+SOC single point with band energies (8 atoms, 30 k-points, bands at 2 k-points): 3.3 min on 16 vCPUs (Intel Xeon).", "Together these used 59 vCPU-minutes."]}}